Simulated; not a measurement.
{"formula": "K3LiNp2Te6", "space_group": "C2/m", "property": "Bader charges", "method": {"name": "r²SCAN+rVV10, with Bader's analysis of the density", "program": "our DFT code", "known_error": "In our tests on over 100 crystals, our DFT code's and VASP's mean charges of an element differed by 0.01 e in the median, and by about 0.3 e at most, in perchlorates, where our DFT code's match a calculation with all the electrons."}, "notes": ["A Bader charge is not an oxidation state: in a salt it's usually smaller, and in an alloy it also counts how the atoms share the space.", "Our own script averages the atoms' charges, and gives any maximum of the density on a bond between two like atoms of a non-metal or metalloid to those atoms.", "The values leave out spin–orbit coupling.", "The remaining notes are on the crystal's structure and ground state.", "A partly filled 5f shell has several states in r²SCAN, and a calculation can end in one that is up to 0.1 eV per atom above the lowest, with another gap and another ranking of the magnetic orders.", "The ground state's moments on neptunium are the spins alone, without the orbital moments that spin–orbit coupling brings. The real moments on neptunium, and their order, may be quite different, or they may vanish.", "With moments on an open 5f shell, the gap in r²SCAN+rVV10 was typically one to two thirds of HSE06's in our tests, both without spin–orbit coupling, which may narrow them.", "r²SCAN+rVV10 can choose the wrong magnetic order, or give one to a crystal that really has none."], "structure": {"cell": {"a": 7.777, "b": 13.465, "c": 8.438, "beta": 107.8}, "sites": [["K", "2a", 0, 0, 0], ["K", "4g", 0, 0.338, 0], ["Li", "2d", 0, 0.5, 0.5], ["Np", "4h", 0, 0.1673, 0.5], ["Te", "4i", 0.2282, 0, 0.7068], ["Te", "8j", 0.2408, 0.3292, 0.7096]], "relaxed_in": "r²SCAN+rVV10", "starting_structure": "a calculated one from the Alexandria database"}, "values": {"mean_charges_e": {"K": 0.79, "Li": 0.91, "Np": 1.74, "Te": -1.13}, "mean_basin_volumes_Å3": {"K": 22.4, "Li": 4.6, "Np": 22.4, "Te": 50.7}}, "ground_state": {"method": "r²SCAN+rVV10", "program": "our DFT code", "energy_above_hull_meV_per_atom": 18, "magnetic_order": "antiferromagnetic"}, "run_times": {"this_property": ["Our DFT code, r²SCAN+rVV10 single point with Bader charges (24 atoms, 60 k-points, spin-polarised): 24 min on 32 vCPUs (Intel Xeon)."]}}